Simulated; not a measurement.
{"formula": "In3Ga4Sn4", "space_group": "Amm2", "property": "electric field gradients and quadrupole couplings", "method": {"name": "r²SCAN", "program": "dft", "known_error": "In our tests on 74 crystals, 83 quadrupole couplings of various elements lay typically 10% from the measured ones, and within 25% four times in five, though small ones can be far off."}, "notes": ["The gradients are for atoms at rest. Vzz is the tensor's principal value of largest size. A coupling is the size of eQVzz/h, for the isotope's tabulated quadrupole moment Q (Stone, IAEA, INDC(NDS)-0833, 2021). A site's number counts its element's sites in the structure's order.", "Spin–orbit coupling is left out, which can move the gradients at and beside In and Sn. In our tests it moved some heavy elements' by next to nothing, and Bi's in Bi₂Se₃ by over half.", "The remaining notes are on the crystal's structure and ground state.", "r²SCAN puts grey tin, the reference for Sn, about 0.1 eV per atom too far below white tin, the metal (against the real difference in Mehl et al., arXiv:2010.07168). So a metal's formation energy can be about 0.1 eV too high for each Sn atom, as our fit to measured intermetallics also finds, with a wide scatter. That changes its energy above the hull only where elemental Sn is a competing phase."], "caution": "Some of these results are doubtful; see the notes after them.", "structure": {"cell": {"a": 8.294, "b": 5.074, "c": 12.591}, "sites": [["In", "2a", 0, 0, 0], ["In", "4c", 0.3024, 0, 0.1521], ["Ga", "2a", 0, 0, 0.6824], ["Ga", "2b", 0.5, 0, 0.6313], ["Ga", "4c", 0.2135, 0, 0.5179], ["Sn", "2a", 0, 0, 0.3203], ["Sn", "2b", 0.5, 0, 0.3859], ["Sn", "4c", 0.2845, 0, 0.8282]], "relaxed_in": "r²SCAN", "starting_structure": "a calculated one from the Alexandria database"}, "values": {"sites": {"In1": {"Vzz_1e21_V_per_m2": -5.04, "asymmetry": 0.13, "isotope": "115In", "quadrupole_coupling_size_MHz": 94.0, "highest_NQR_line_MHz": 15.7}, "In2": {"Vzz_1e21_V_per_m2": 4.02, "asymmetry": 0.49, "isotope": "115In", "quadrupole_coupling_size_MHz": 75.1, "highest_NQR_line_MHz": 12.3}, "Ga1": {"Vzz_1e21_V_per_m2": 4.59, "asymmetry": 0.06, "Vzz_axis": "along b", "isotope": "69Ga", "quadrupole_coupling_size_MHz": 19.0, "highest_NQR_line_MHz": 9.49}, "Ga2": {"Vzz_1e21_V_per_m2": -2.05, "asymmetry": 0.08, "Vzz_axis": "along a", "isotope": "69Ga", "quadrupole_coupling_size_MHz": 8.48, "highest_NQR_line_MHz": 4.25}, "Ga3": {"Vzz_1e21_V_per_m2": -3.36, "asymmetry": 0.92, "Vzz_axis": "towards a neighbouring Sn", "isotope": "69Ga", "quadrupole_coupling_size_MHz": 13.9, "highest_NQR_line_MHz": 7.88}, "Sn1": {"Vzz_1e21_V_per_m2": 3.5, "asymmetry": 0.99}, "Sn2": {"Vzz_1e21_V_per_m2": 3.29, "asymmetry": 0.76}, "Sn3": {"Vzz_1e21_V_per_m2": 1.99, "asymmetry": 0.73}}}, "ground_state": {"method": "r²SCAN", "program": "dft", "energy_above_hull_meV_per_atom": 144, "magnetic_order": "none"}, "notes_on_the_results": {"notes": ["At Ga1, a coarser mesh of k-points changes the gradient by 5%.", "By Löwdin's projections, Ga1's p orbital along the axis of Vzz holds 0.55 electrons, and the two across it 0.64 each on average; Ga2's p orbital along the axis of Vzz holds 0.67 electrons, and the two across it 0.64 each on average; Ga3's p orbital along the axis of Vzz holds 0.66 electrons, and the two across it 0.61 each on average. These counts move charge from anions to cations, so they compare only between sites with like neighbours, and to about 0.03 electron. In our tests an imbalance of under 0.2 electron followed the gradient poorly.", "At In1, In2, Sn1, Sn2 and Sn3, a coarser mesh of k-points may change the gradient by up to a quarter, or by 0.04 × 10²¹ V/m² where it is small.", "Where the asymmetry is near 1, Vzz's sign and axis say little."]}, "run_times": {"this_property": ["r²SCAN single point with electric field gradients (11 atoms, 750 k-points): 37 s on 16 vCPUs (Intel Xeon).", "r²SCAN single point with electric field gradients (11 atoms, 320 k-points): 68 s on 4 vCPUs (Intel Xeon).", "r²SCAN single point (11 atoms, 320 k-points): 1.9 min on 4 vCPUs (Intel Xeon).", "Together these used 22 vCPU-minutes."]}}